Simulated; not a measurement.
{"formula": "YNiAl6", "space_group": "P4/mmm", "property": "electric field gradients and quadrupole couplings", "method": {"name": "r²SCAN", "program": "our DFT code", "known_error": "In our tests on 74 crystals, 83 quadrupole couplings of various elements lay typically 10% from the measured ones, and within 25% four times in five, though small ones can be far off."}, "notes": ["The gradients are for atoms at rest. Vzz is the tensor's principal value of largest size. A coupling is the size of eQVzz/h, for the isotope's tabulated quadrupole moment Q (Stone, IAEA, INDC(NDS)-0833, 2021). A site's number counts its element's sites in the structure's order.", "The gradient at Ni is less sure than the known error says. In our repeats of gradients over 0.3 × 10²¹ V/m² that passed our other checks, our DFT code's and VASP's sizes differed by over a quarter at 17 of 48 sites of Ni and 12 of 44 of Ir, against 4% of all others."], "caution": "Some of these results are doubtful; see the notes after them.", "structure": {"cell": {"a": 4.1, "c": 8.461}, "sites": [["Y", "1a", 0, 0, 0], ["Ni", "1b", 0, 0, 0.5], ["Al", "2h", 0.5, 0.5, 0.1463], ["Al", "4i", 0, 0.5, 0.3415]], "relaxed_in": "r²SCAN", "starting_structure": "a calculated one from the Alexandria database"}, "values": {"sites": {"Y": {"Vzz_1e21_V_per_m2": 5.51, "asymmetry": 0.0}, "Ni": {"Vzz_1e21_V_per_m2": 0.9, "asymmetry": 0.0, "isotope": "61Ni", "quadrupole_coupling_size_MHz": 3.51, "highest_NQR_line_MHz": 1.75}, "Al1": {"Vzz_1e21_V_per_m2": -0.66, "asymmetry": 0.0, "Vzz_axis": "along c (towards a neighbouring Al)", "isotope": "27Al", "quadrupole_coupling_size_MHz": 2.35, "highest_NQR_line_MHz": 0.706}, "Al2": {"Vzz_1e21_V_per_m2": 1.66, "asymmetry": 0.65, "Vzz_axis": "at right angles to c", "isotope": "27Al", "quadrupole_coupling_size_MHz": 5.9, "highest_NQR_line_MHz": 1.65}}}, "ground_state": {"method": "r²SCAN", "program": "our DFT code", "energy_above_hull_meV_per_atom": 50, "magnetic_order": "none"}, "notes_on_the_results": {"notes": ["By Löwdin's projections, Al1's p orbital along the axis of Vzz holds 0.82 electrons, and the two across it 0.82 each on average; Al2's p orbital along the axis of Vzz holds 0.64 electrons, and the two across it 0.79 each on average. These counts move charge from anions to cations, so they compare only between sites with like neighbours, and to about 0.03 electron. In our tests an imbalance of under 0.2 electron followed the gradient poorly.", "At Y and Ni, a coarser mesh of k-points may change the gradient by up to a quarter, or by 0.04 × 10²¹ V/m² where it is small."]}, "run_times": {"this_property": ["Our DFT code, r²SCAN single point with electric field gradients (8 atoms, 2,744 k-points): 8 s on 16 vCPUs (AMD EPYC).", "Our DFT code, r²SCAN single point with electric field gradients (8 atoms, 1,280 k-points): 14 s on 4 vCPUs (AMD EPYC).", "Our DFT code, r²SCAN single point (8 atoms, 576 k-points): 16 s on 4 vCPUs (AMD EPYC).", "Together these used 4.1 vCPU-minutes."]}}